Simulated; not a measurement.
{"material": "amorphous SiO₂/largely crystalline HfO₂ with an oxide layer of 50% In and 50% Mo", "family": "dipole layers between amorphous silica and largely crystalline hafnia", "design": {"dopant": "Mo", "codopant": "In", "share": 50}, "added_cations_1e14_per_cm2": {"In": 3.63, "Mo": 3.63}, "method": "Learned potentials made this structure. NEP89 quenched the two films, and PET-MAD relaxed them, and then, with every mass set to 25 u, melted the middle of the stack at 5000 K, held it at 3200 K for 4.5 ps, cooled it to 1400 K in 9 ps and then to 100 K, and relaxed it. r²SCAN at 500 eV (PAW, Γ point, dipole correction) then relaxed it for up to 12 steps, towards 0.12 eV/Å. Atoms tagged 0 stayed where the potentials put them, and those tagged 2 moved as one body. The undoped stacks' and crystalline oxides' values were calculated beforehand in the DFT code, with the same PAW files. A threshold shift is the vacuum step of a blank, which is the same stack with a layer of HfO₂, less this stack's.", "check_against_measurements": "This method missed its check: for six elements, differences between mean shifts were 0.32 V off, where 0.25 was allowed and predicting no change gives 0.44. That supports a large change's direction, and not its size. The other quantities are unchecked. No measured shift was compared for In. No measured shift was compared for Mo.", "limits": "There is no silicon channel, gate metal or fixed charge, and the layer was put at the interface by hand. The potentials have no explicit long-range electrostatics. PET-MAD's energies favour large dipoles more than r²SCAN's do, so it probably exaggerates differences between layers. The slab's free faces can set its gap. The melt's height is fixed by an assumed volume for each oxide, which the added thickness mostly repeats.", "note": "This is one small glass. Its step scatters from glass to glass by 0.6 to 1.2 V, depending on the layer, so only the mean of many is a prediction. A state's shares are as the DFT code divides it among the atoms, and another division would give other shares.", "zero_of_the_shifts": "The blank only adds HfO₂ to HfO₂, which should shift nothing, yet its vacuum step lies 0.26 ± 0.05 V from that of the stack with no layer, for an unknown cause. So the zero of these shifts is unsure by about that much, and those from the blank were mostly more negative than the measured ones. This layer's mean shift is negative from the blank and positive from the stack with no layer, so the calculation doesn't show which way it moves a threshold.", "threshold_shift_of_all_cells_V": {"mean": -0.236, "standard_error": 0.079, "cells": 126, "mean_from_the_stack_with_no_layer": 0.022}, "r2SCAN": {"vacuum_step_hafnia_less_silica_eV": -1.056, "slab_gap_eV": 2.141, "highest_filled_state_shares": {"Si": 0.0, "O": 0.94, "Hf": 0.05, "In": 0.0, "Mo": 0.01}, "lowest_empty_state_shares": {"Si": 0.02, "O": 0.37, "Hf": 0.01, "In": 0.01, "Mo": 0.58}, "threshold_shift_V": -0.723, "largest_force_left_eV_per_angstrom": 0.103, "dopants": {"In": {"effective_coordination_number": 4.91, "oxygen_bond_angstrom": 2.124, "share_of_its_oxygens_on_Si": 0.12, "share_of_its_oxygens_on_Hf": 0.71}, "Mo": {"effective_coordination_number": 4.3, "oxygen_bond_angstrom": 1.826, "share_of_its_oxygens_on_Si": 0.1, "share_of_its_oxygens_on_Hf": 0.55}}, "Si_O_Si_bridges": 46, "oxygens_on_one_Si": 4, "O_O_bonds": 0}, "structure_from_the_learned_potentials": {"cell_angstrom": [10.5, 10.5, 30.0], "elements": "Si O O Si O O O O O O O O O O Si O O O O Si O Si O Si O O O Si O O Si O Si Si O O O O O Si O O Si Si Si Si Si O O O O O O Si Si O O O Si Si Si Si O O O O O O Si Si O O O O O Hf O O Hf Hf O O O Hf Hf O Hf O Hf O O Hf O O O O O O O O O O Hf Hf O Hf O Hf Hf Hf O O Hf O O O O O O O O Hf O O O O O O Hf O O Hf O Hf Hf O Hf O Hf Hf Hf O O O O O O O In In O O O O In Mo In O O O O O O O O Mo O Mo O Mo", "tags": "01100000110010110111111101010010011001101110101111100110110000110000011012222112121222122211122222122121112111112111221112112121122211112221212211111111111111111111111111", "positions_angstrom": [[5.218, 5.362, 8.102], [1.951, 6.074, 11.596], [7.748, 3.661, 9.315], [4.324, 3.213, 6.213], [1.137, 1.319, 6.029], [6.629, 0.207, 6.231], [0.399, 10.289, 8.183], [4.559, 6.758, 7.543], [1.434, 5.625, 9.121], [1.898, 8.41, 15.454], [2.836, 3.386, 5.571], [2.194, 7.564, 6.759], [1.096, 8.226, 9.872], [7.838, 1.337, 8.349], [1.279, 3.946, 9.19], [8.205, 6.119, 9.652], [4.456, 1.588, 6.342], [9.037, 8.797, 9.873], [5.319, 6.707, 11.914], [8.852, 1.493, 12.405], [5.192, 5.324, 9.724], [4.572, 9.656, 9.504], [4.006, 10.388, 10.831], [6.164, 2.454, 12.039], [0.028, 6.51, 5.61], [4.97, 7.862, 15.087], [10.154, 7.907, 7.764], [1.064, 6.67, 10.378], [5.563, 3.87, 5.337], [4.366, 4.037, 7.636], [0.772, 2.691, 13.993], [4.326, 9.26, 6.39], [7.028, 4.199, 6.039], [8.902, 4.753, 9.064], [10.095, 6.645, 11.114], [3.38, 8.829, 8.755], [7.637, 2.713, 6.247], [5.708, 8.591, 10.037], [4.951, 1.54, 12.658], [1.472, 2.885, 6.308], [3.862, 4.53, 12.064], [7.653, 7.727, 11.718], [6.078, 8.088, 11.544], [0.607, 7.782, 6.441], [2.273, 4.492, 11.91], [0.201, 0.11, 6.562], [8.734, 7.338, 10.585], [6.21, 4.078, 11.894], [10.065, 2.374, 12.97], [2.205, 5.439, 18.955], [5.767, 9.374, 12.516], [1.792, 2.91, 7.899], [9.182, 0.542, 6.25], [5.149, 5.188, 11.353], [7.738, 2.097, 9.736], [9.522, 5.233, 7.66], [6.338, 1.858, 10.525], [2.017, 3.545, 10.585], [10.381, 8.952, 8.996], [7.81, 1.194, 6.747], [5.103, 0.162, 6.783], [3.623, 8.076, 7.33], [10.192, 3.874, 9.586], [8.883, 1.59, 10.772], [5.194, 0.178, 8.391], [0.514, 9.245, 5.726], [6.644, 5.122, 7.334], [0.252, 3.848, 5.834], [9.777, 5.136, 6.073], [4.544, 10.49, 12.363], [1.56, 3.943, 13.264], [8.309, 4.967, 5.351], [3.568, 3.418, 18.458], [5.573, 8.567, 22.838], [5.574, 5.848, 22.654], [2.076, 7.102, 24.236], [2.075, 5.849, 22.654], [6.211, 6.701, 19.164], [10.251, 8.68, 19.474], [5.571, 1.847, 24.227], [8.777, 8.419, 15.799], [3.821, 0.554, 24.592], [0.919, 0.1, 16.069], [7.322, 9.684, 23.124], [0.323, 4.44, 23.142], [2.07, 3.322, 22.845], [5.261, 8.595, 19.52], [7.32, 2.994, 24.661], [9.07, 1.847, 24.23], [9.073, 3.325, 22.849], [1.98, 8.826, 19.547], [2.165, 0.247, 20.466], [5.876, 3.3, 19.805], [7.322, 8.248, 24.658], [2.066, 0.598, 22.641], [9.077, 5.853, 22.66], [9.07, 0.6, 22.641], [2.075, 8.569, 22.838], [9.363, 5.727, 18.592], [0.321, 2.993, 24.663], [5.571, 0.596, 22.64], [4.036, 5.667, 16.745], [3.823, 4.437, 23.134], [2.193, 6.532, 20.585], [0.196, 7.079, 20.608], [5.509, 5.354, 20.459], [3.824, 8.25, 24.657], [2.19, 3.411, 19.983], [9.338, 5.255, 20.474], [2.199, 9.265, 17.469], [4.945, 0.166, 18.758], [6.237, 10.274, 15.375], [5.574, 7.1, 24.237], [3.944, 9.859, 21.024], [6.411, 8.49, 17.432], [4.146, 7.148, 20.514], [7.32, 0.552, 24.597], [3.826, 5.805, 24.609], [6.536, 9.639, 20.703], [9.896, 0.345, 18.787], [3.968, 8.393, 17.767], [3.824, 9.685, 23.12], [3.499, 1.855, 20.529], [0.673, 4.582, 21.027], [7.324, 5.806, 24.614], [0.977, 3.249, 18.11], [9.074, 8.571, 22.846], [3.058, 3.176, 16.09], [9.412, 1.376, 20.487], [5.573, 3.321, 22.842], [0.331, 5.806, 24.617], [2.07, 1.847, 24.228], [0.868, 1.932, 20.54], [5.478, 0.996, 20.492], [0.257, 1.527, 17.35], [7.374, 5.012, 21.097], [0.325, 9.687, 23.122], [0.318, 0.552, 24.597], [9.076, 7.104, 24.242], [7.788, 6.832, 17.705], [7.323, 4.439, 23.139], [1.748, 1.377, 13.996], [3.821, 2.994, 24.658], [0.328, 8.25, 24.656], [6.09, 2.186, 17.297], [0.197, 2.84, 15.512], [7.461, 2.15, 12.946], [3.643, 10.356, 16.172], [8.011, 9.697, 14.507], [9.922, 4.368, 16.979], [1.22, 5.478, 16.336], [8.471, 8.104, 19.005], [0.48, 8.211, 17.663], [8.861, 10.472, 12.912], [3.982, 1.628, 17.408], [1.847, 10.033, 14.401], [0.032, 7.279, 15.861], [8.847, 2.492, 17.448], [7.432, 1.391, 19.767], [8.898, 5.923, 16.096], [2.086, 0.693, 18.319], [3.424, 9.946, 13.399], [0.191, 9.999, 21.048], [0.698, 9.404, 13.364], [9.038, 3.294, 19.957], [5.158, 9.071, 16.23], [3.607, 4.645, 21.034], [7.19, 2.929, 18.437], [7.176, 4.63, 17.924], [2.75, 4.64, 17.085]]}, "structure_after_r2SCAN": {"cell_angstrom": [10.5, 10.5, 30.0], "elements": "Si O O Si O O O O O O O O O O Si O O O O Si O Si O Si O O O Si O O Si O Si Si O O O O O Si O O Si Si Si Si Si O O O O O O Si Si O O O Si Si Si Si O O O O O O Si Si O O O O O Hf O O Hf Hf O O O Hf Hf O Hf O Hf O O Hf O O O O O O O O O O Hf Hf O Hf O Hf Hf Hf O O Hf O O O O O O O O Hf O O O O O O Hf O O Hf O Hf Hf O Hf O Hf Hf Hf O O O O O O O In In O O O O In Mo In O O O O O O O O Mo O Mo O Mo", "tags": "01100000110010110111111101010010011001101110101111100110110000110000011012222112121222122211122222122121112111112111221112112121122211112221212211111111111111111111111111", "positions_angstrom": [[5.218, 5.362, 8.102], [2.108, 6.16, 11.488], [7.8, 3.675, 9.295], [4.324, 3.213, 6.213], [1.137, 1.319, 6.029], [6.629, 0.207, 6.231], [0.399, 10.289, 8.183], [4.559, 6.758, 7.543], [1.449, 5.66, 9.062], [2.216, 8.587, 15.318], [2.836, 3.386, 5.571], [2.194, 7.564, 6.759], [1.126, 8.261, 9.84], [7.838, 1.337, 8.349], [1.324, 3.98, 9.162], [8.277, 6.119, 9.692], [4.456, 1.588, 6.342], [9.059, 8.795, 9.89], [5.393, 6.752, 11.904], [8.99, 1.516, 12.324], [5.243, 5.342, 9.719], [4.598, 9.645, 9.49], [4.1, 10.46, 10.79], [6.304, 2.52, 12.05], [0.028, 6.51, 5.61], [5.434, 8.123, 14.945], [10.154, 7.907, 7.764], [1.129, 6.708, 10.328], [5.563, 3.87, 5.337], [4.366, 4.037, 7.636], [0.962, 2.761, 13.84], [4.326, 9.26, 6.39], [7.028, 4.199, 6.039], [8.955, 4.762, 9.081], [10.192, 6.672, 11.131], [3.38, 8.829, 8.755], [7.637, 2.713, 6.247], [5.74, 8.579, 10.009], [5.099, 1.602, 12.67], [1.472, 2.885, 6.308], [3.973, 4.561, 12.047], [7.725, 7.724, 11.738], [6.164, 8.123, 11.52], [0.607, 7.782, 6.441], [2.401, 4.58, 11.819], [0.201, 0.11, 6.562], [8.809, 7.336, 10.618], [6.332, 4.14, 11.888], [10.238, 2.34, 12.881], [2.616, 5.75, 18.669], [5.925, 9.463, 12.427], [1.792, 2.91, 7.899], [9.182, 0.542, 6.25], [5.256, 5.232, 11.349], [7.801, 2.116, 9.718], [9.522, 5.233, 7.66], [6.429, 1.892, 10.546], [2.141, 3.619, 10.513], [10.381, 8.952, 8.996], [7.81, 1.194, 6.747], [5.103, 0.162, 6.783], [3.623, 8.076, 7.33], [10.253, 3.903, 9.608], [8.992, 1.621, 10.696], [5.194, 0.178, 8.391], [0.514, 9.245, 5.726], [6.644, 5.122, 7.334], [0.252, 3.848, 5.834], [9.777, 5.136, 6.073], [4.707, 10.57, 12.292], [1.622, 4.074, 13.134], [8.309, 4.967, 5.351], [3.935, 3.711, 18.198], [5.976, 8.929, 22.592], [5.977, 6.21, 22.407], [2.479, 7.465, 23.989], [2.478, 6.211, 22.407], [6.552, 7.01, 18.888], [10.587, 8.985, 19.283], [5.974, 2.209, 23.981], [9.026, 8.592, 15.821], [4.224, 0.916, 24.345], [1.185, 0.293, 15.924], [7.725, 10.047, 22.878], [0.726, 4.802, 22.895], [2.473, 3.684, 22.599], [5.665, 8.924, 19.317], [7.722, 3.356, 24.415], [9.473, 2.209, 23.983], [9.476, 3.688, 22.602], [2.348, 9.121, 19.35], [2.548, 0.564, 20.24], [6.237, 3.607, 19.575], [7.725, 8.611, 24.411], [2.469, 0.961, 22.394], [9.48, 6.215, 22.414], [9.472, 0.962, 22.394], [2.478, 8.931, 22.591], [9.772, 6.03, 18.316], [0.724, 3.356, 24.416], [5.974, 0.958, 22.393], [4.369, 5.94, 16.413], [4.226, 4.799, 22.888], [2.588, 6.834, 20.329], [0.592, 7.385, 20.379], [5.899, 5.676, 20.204], [4.227, 8.613, 24.41], [2.575, 3.726, 19.736], [9.734, 5.604, 20.216], [2.55, 9.512, 17.303], [5.33, 0.495, 18.517], [6.525, 10.618, 15.231], [5.977, 7.463, 23.99], [4.345, 10.192, 20.777], [6.782, 8.86, 17.289], [4.537, 7.469, 20.292], [7.722, 0.915, 24.35], [4.229, 6.168, 24.362], [6.942, 9.988, 20.47], [10.222, 0.615, 18.596], [4.328, 8.653, 17.579], [4.227, 10.048, 22.874], [3.878, 2.178, 20.285], [1.1, 4.938, 20.763], [7.727, 6.168, 24.368], [1.345, 3.529, 17.879], [9.477, 8.934, 22.6], [3.408, 3.416, 15.848], [9.778, 1.728, 20.278], [5.976, 3.683, 22.596], [0.734, 6.168, 24.371], [2.472, 2.209, 23.982], [1.248, 2.244, 20.279], [5.86, 1.349, 20.25], [0.618, 1.778, 17.192], [7.765, 5.361, 20.838], [0.728, 10.049, 22.876], [0.721, 0.914, 24.351], [9.479, 7.466, 23.996], [8.166, 7.152, 17.463], [7.726, 4.802, 22.893], [2.009, 1.513, 13.809], [4.224, 3.357, 24.411], [0.731, 8.612, 24.41], [6.429, 2.538, 17.026], [0.45, 2.967, 15.36], [7.64, 2.223, 12.902], [3.951, 10.596, 15.982], [8.226, 9.787, 14.467], [10.275, 4.607, 16.762], [1.566, 5.691, 16.079], [8.824, 8.31, 18.898], [0.821, 8.465, 17.49], [8.948, 10.478, 12.776], [4.349, 1.91, 17.15], [2.036, 10.175, 14.269], [0.373, 7.482, 15.711], [9.184, 2.766, 17.3], [7.81, 1.751, 19.536], [9.256, 6.133, 15.836], [2.448, 0.969, 18.105], [3.588, 9.98, 13.286], [0.588, 10.325, 20.822], [0.816, 9.543, 13.305], [9.464, 3.639, 19.771], [5.496, 9.356, 16.085], [3.99, 4.98, 20.779], [7.534, 3.248, 18.177], [7.547, 4.954, 17.689], [3.112, 4.907, 16.823]]}, "run_times": ["melt and quench of 2 cells with the learned potential PET-MAD, 64 runs (170 atoms): 1,964 to 9,350 s each on 4 vCPUs (AMD EPYC, Intel Xeon).", "r²SCAN relaxation, 128 runs (170 atoms): 116 to 1,309 s each on 16 vCPUs (AMD EPYC, Intel Xeon).", "HSE06 single point, 4 runs (170 atoms): 805 to 995 s each on 16 vCPUs (Intel Xeon)."]}